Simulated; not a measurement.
{"formula": "Ca2ZnMoN4", "space_group": "Pmn2_1", "property": "spontaneous polarisation and its reversal", "method": {"name": "r²SCAN, by the Berry phase along a path from a relaxed non-polar structure, at 0 K", "program": "The DFT code, with our own scripts for that structure, the path, the branch and the barrier", "known_error": "In our tests on 22 ferroelectric phases, the polarisation at 0 K was typically 28% from the one measured at finite temperature and usually too high, by half or more in all five with barriers under 5 meV per atom. At worst it was 6.6 times the measured one in SrBi₂Ta₂O₉ and 3.5 times in Sn₂P₂S₆, or 1.9 and 2.3 times other published values, which we took up only after seeing those misses. No measurement tests the barrier or the field."}, "notes": ["The polarisation is the change from the reference, a non-polar structure halfway to the reversed crystal, on the one branch that the Berry phase follows over 10 points of a path from there to the crystal, which are interpolated and not relaxed. It is the charge that this route carries, and one that moves other atoms, or turns whole molecules, can give another size or the opposite sign.", "The reference was relaxed with its symmetry held, and is given with its own axes, origin and order of sites.", "The shifts of the crystal's sites run from the reference to the crystal, and are measured from the mean of the N atoms.", "The reference is the top of the path. Another route could be easier.", "The ideal field comes from the path's steepest slope of the energy against the polarisation, with the whole crystal turning over at once. Real crystals switch at far lower fields, by moving the walls between domains, if they don't break down first.", "Of six far references that were found, DFT was given only the one that a learned potential, PET-OMat, chose after relaxing each itself. No value here is the potential's.", "References were sought only in the crystal's primitive cell. An antipolar order that needs a larger cell wasn't tried, and could lie far lower, even below the crystal.", "The remaining notes are on the crystal's structure and ground state.", "The gap in r²SCAN is typically 20 to 30% too narrow, by our tests."], "caution": "Some of these results are doubtful; see the notes after them.", "values": {"spontaneous_polarisation_μC_per_cm2": 97.3, "switching_barrier_upper_bound_meV_per_atom": 178, "polar_well_depth_upper_bound_meV_per_atom": 178, "ideal_switching_field_upper_bound_MV_per_cm": 37.5, "its_components_along_the_axes_μC_per_cm2": {"c": -97.3}, "quanta_between_branches_μC_per_cm2": {"c": 36.4}, "shifts_along_the_polarisation_Å": {"Ca": 0.51, "Zn": 0.59, "Mo": 0.62, "N1": -0.16, "N2": -0.29, "N3": 0.23}, "reference_band_gap_eV": 1.31, "reference_energy_above_the_crystal_meV_per_atom": 178, "reference_structure": {"space_group": "Pmmn", "origin_choice": 2, "cell": {"a": 4.566, "b": 7.284, "c": 6.816}, "sites": [["Ca", "4e", 0.25, 0.5096, 0.17], ["Zn", "2a", 0.25, 0.25, 0.6343], ["Mo", "2b", 0.25, 0.75, 0.6559], ["N", "2a", 0.25, 0.25, 0.3448], ["N", "2b", 0.25, 0.75, 0.3863], ["N", "4e", 0.25, 0.5265, 0.7977]]}}, "structure": {"cell": {"a": 6.979, "b": 6.316, "c": 5.451}, "sites": [["Ca", "4b", 0.2477, 0.1837, 0], ["Zn", "2a", 0, 0.3357, 0.4855], ["Mo", "2a", 0, 0.661, 0.9794], ["N", "2a", 0, 0.3984, 0.1231], ["N", "2a", 0, 0.6223, 0.6465], ["N", "4b", 0.2296, 0.8106, 0.0518]], "relaxed_in": "r²SCAN", "starting_structure": "a calculated one from the Alexandria database"}, "ground_state": {"method": "r²SCAN", "program": "dft", "energy_above_hull_meV_per_atom": 41, "magnetic_order": "none"}, "notes_on_the_results": {"notes": ["The path has a gap at every point that was calculated.", "The search went on to far references, which take a large shear, or a shift of over 1.2 Å for some atom or 0.56 Å as a root mean square, but any that DFT was given couldn't be relaxed, or changed too far as it relaxed."]}, "run_times": {"this_property": ["r²SCAN relaxation, 2 runs (16 atoms, 48 k-points): 13 s (2 steps) and 30 s (11 steps) on 4 vCPUs (Intel Xeon).", "r²SCAN relaxation, 2 runs (16 atoms): 17 s (100 k-points, 2 steps) and 52 s (48 k-points, 21 steps) on 16 vCPUs (Intel Xeon).", "r²SCAN single point (16 atoms, 200 k-points): 25 s on 4 vCPUs (Intel Xeon).", "r²SCAN single point (16 atoms, 210 k-points): 8 s on 16 vCPUs (AMD EPYC).", "r²SCAN single point with band energies (16 atoms, 48 k-points, bands at 84 k-points): 13 s on 16 vCPUs (Intel Xeon).", "r²SCAN single point with band energies, 3 runs (16 atoms, 48 k-points): from 13 s (bands at 6 k-points) to 17 s (bands at 14 k-points) on 4 vCPUs (Intel Xeon), summing to 44 s.", "r²SCAN single point with Berry-phase polarisation, 12 runs (16 atoms, 240 k-points): 39 s to 1.7 min each on 4 vCPUs (Intel Xeon), summing to 11 min.", "The learned potential PET-OMat, screening of polarisation-switching paths (16 atoms, 6 paths): 33 s on 4 vCPUs (Intel Xeon).", "Together these used 77 vCPU-minutes."]}}